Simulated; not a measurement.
{"formula": "BaMg3Sn2", "space_group": "C2/m", "property": "lattice thermal conductivity", "of": {"temperature_K": 600}, "method": {"name": "the phonons' Boltzmann equation with three-phonon, four-phonon and isotope scattering but none by electrons, and wave-like tunnelling between branches, on forces from r²SCAN", "program": "The DFT code, phono3py 4.13 and FourPhonon 1.3, with our own scripts for the force constants", "known_error": "In our tests near 300 K, some in PBEsol, crystals that were too anharmonic for this method or had imaginary modes came out at 0.3 to 4 times the measured value."}, "notes": ["The crystal is taken as perfectly ordered, and any mixing of its elements on one kind of site, as in a solid solution, would usually lower the conductivity, and greatly if their masses differ widely.", "In r²SCAN the crystal has no gap, or one of under 0.1 eV. Heat that electrons carry, which is most of a good metal's, is left out, and so is their scattering of phonons. In our test, InAs, InSb and black phosphorus, whose calculated gaps are under 0.1 eV, came within 13% of their measured conductivities. Cu, TiC and θ-TaN came within 15% of the lattice's part in published calculations that have that scattering, but W was 4 times as high. Al was about 2 to 3.5 times as high as published even without it. TiN, HfN, TaC and NbC, which were checked for their high values, were 4 to 9 times as high as published lattice parts.", "An element's sites are numbered in the order in which the structure lists them.", "The supercells' electrons are smeared by 0.2 eV, which weakens any anomaly that comes from the Fermi surface.", "Wavevectors q are in the reciprocal axes of the conventional cell.", "The values leave out spin–orbit coupling."], "caution": "Some of these results are doubtful; see the notes after them.", "structure": {"cell": {"a": 18.301, "b": 4.721, "c": 8.862, "beta": 115.18}, "sites": [["Ba", "4i", 0.1451, 0, 0.0613], ["Mg", "4i", 0.0449, 0, 0.382], ["Mg", "4i", 0.3179, 0, 0.5521], ["Mg", "4i", 0.4099, 0, 0.3398], ["Sn", "4i", 0.198, 0, 0.6875], ["Sn", "4i", 0.4846, 0, 0.8217]], "relaxed_in": "r²SCAN", "starting_structure": "a calculated one from the Alexandria database"}, "values": {"conductivity_W_per_m_K": null}, "ground_state": {"method": "r²SCAN", "program": "dft", "energy_above_hull_meV_per_atom": 16, "magnetic_order": "none"}, "notes_on_the_results": {"notes": ["The conductivity isn't settled, since in displacements as large as thermal motion's at 600 K the cubic forces are 31.0% of the harmonic ones, and we trust force constants of the lattice at rest only up to 30%. Its phonons' widths are on average 4.8% of their frequencies. The fitted force constants give no imaginary phonon.", "The solution itself came to 1.04 W/(m K), as a mean over directions. That and the figures below may be far off, and count as no values. In our tests, crystals that were too anharmonic mostly came out at 0.4 to 0.9 times their measured conductivities, but CuI at 4 times. The force constants were fitted to the forces in 118 randomly displaced supercells, without the long-range forces of Born charges, which need a gap.", "By direction, the solution came to 0.97 W/(m K) along a, 1.26 along b and 0.84 along c, and its principal values are 0.83, 1.04 and 1.26. The lowest lies 9° from c.", "The heat capacity is 1.42 MJ/(m³ K). In displacements as large as classical thermal motion's, the cubic forces are 31% of the harmonic ones. The strongest bonds set that figure, which says little of a loosely held atom. Over all the modes, most of which carry little heat, the phonons' widths are on average 4.8% of their frequencies. Four-phonon collisions make 13% of the scattering of those that carry the heat.", "Half of the heat is carried by phonons below 39 cm⁻¹, and nine tenths below 79, in a spectrum that reaches 290 and whose widest gap runs from 257 to 275. Half is carried by free paths of over 15 nm, in modes that hold 0.93% of the heat capacity. Half is carried by phonons that are faster than 2.2 km/s, and half by those that live longer than 6.1 ps. These medians follow whichever modes still carry the heat, so more scattering can raise them.", "By frequency, 19% of the heat is carried below 20 cm⁻¹, and from there, in steps of 10 cm⁻¹, the shares are 17, 17, 15, 12, 6, 6 and 5%, with 4% above 90. By branch, counted from the lowest at each wavevector, the first 6 carry 25, 22, 30, 2, 2 and 2%, and the other 30 together 17%.", "These are the 8 modes with the largest shares of the heat on this mesh of 810 wavevectors, each with its number of equivalent wavevectors, its frequency, speed and lifetime, and their joint share: branch 3 at q = (0, 1/15, 0), ×2, 20 cm⁻¹, 4.1 km/s, 45 ps, 4.0%; branch 3 at q = (0, 0, 1/9), ×2, 17 cm⁻¹, 3.7 km/s, 36 ps, 2.5%; branch 3 at q = (0, 1/15, 1/9), ×4, 27 cm⁻¹, 4.0 km/s, 13 ps, 2.0%; branch 3 at q = (1/3, 1/15, −1/9), ×4, 31 cm⁻¹, 3.8 km/s, 9.8 ps, 1.5%; branch 1 at q = (0, 1/15, 1/9), ×4, 15 cm⁻¹, 2.2 km/s, 33 ps, 1.5%; branch 3 at q = (1/3, 0, 0), ×2, 26 cm⁻¹, 3.6 km/s, 16 ps, 1.4%; branch 3 at q = (1/3, 0, −1/9), ×2, 27 cm⁻¹, 4.1 km/s, 12 ps, 1.4%; branch 1 at q = (1/3, 1/15, 0), ×4, 19 cm⁻¹, 2.2 km/s, 23 ps, 1.2%. The modes nearest Γ also stand for the longer waves that the mesh misses, so their shares, and those of the lowest frequencies, depend on the mesh.", "It would be 14% higher without four-phonon scattering, 1% higher with one isotope of each element, and 1% lower by relaxation times, which treat every collision as resisting the flow. Tunnelling between modes gives 14% of it, or 0.14 W/(m K), which is left out of the shares of the heat above. Our own correction for the longest sound waves, which phono3py's mesh samples poorly, gives 10% of the conductivity. In grains of 100 nm, whose walls scatter every phonon, it is 0.86 W/(m K), or 83% as much. That includes 0.14 W/(m K) of tunnelling, which was calculated again with the walls' scattering added to the modes' widths. Of the heat in those grains, tunnelling aside, half is carried below 43 cm⁻¹ and nine tenths below 82, and the lowest three branches carry 71%. With tunnelling, the conductivity within such a grain is 0.82 W/(m K) along a, 1.03 along b and 0.69 along c. Tunnelling isn't calculated again for the mean values without four-phonon scattering and with one isotope of each element, but is held at 0.14 W/(m K).", "By the fitted force constants, the lowest optical mode at Γ is 58 cm⁻¹, with 50% of its kinetic energy on Ba and 44% on Sn (31% on Sn1 and 13% on Sn2); and the lowest mode of the waves that double the cell, at q = (1, 0, 1/2), is 33 cm⁻¹, with 55% of its kinetic energy on Sn (31% on Sn2 and 24% on Sn1), 32% on Ba and 12% on Mg. Under 40 cm⁻¹ the fit can be off by tens of cm⁻¹, and can hide a weak instability. A mode can be low because its atoms are heavy, so these shares needn't show which atom is held most loosely.", "At 600 K its phonons are strongly damped. Heat then also shifts their frequencies, which is left out, and can change the value by a third or more.", "A separate calculation of its harmonic spectrum, by frozen waves, found no imaginary mode at its own wavevectors."]}, "run_times": {"this_property": ["Drawing of randomly displaced supercells: 1 s on 4 vCPUs (Intel Xeon).", "r²SCAN single point, 122 runs: from 12 s (36 atoms, 18 k-points) to 81 s (60 atoms, 32 k-points) on 16 vCPUs, summing to 59 min.", "phono3py and FourPhonon, phonon Boltzmann transport with three-phonon scattering and randomly sampled four-phonon processes, after a fit of force constants to given forces (12 atoms, 810 three-phonon q-points): 5.3 min on 16 vCPUs (Intel Xeon).", "Together these used 17 vCPU-hours."]}}